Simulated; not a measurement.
{"formula": "BaU4O10", "space_group": "I4/mmm", "property": "Bader charges", "method": {"name": "r²SCAN+U (U = 1 eV on uranium), with Bader's analysis of the density", "program": "our DFT code", "known_error": "In our tests on over 100 crystals, our DFT code's and VASP's mean charges of an element differed by 0.01 e in the median, and by about 0.3 e at most, in perchlorates, where our DFT code's match a calculation with all the electrons."}, "notes": ["Sites are numbered by element in the order of the structure's list, and are given only where an element's atoms differ by 0.05 e or more.", "A Bader charge is not an oxidation state: in a salt it's usually smaller, and in an alloy it also counts how the atoms share the space.", "Our own script averages the atoms' charges, and gives any maximum of the density on a bond between two like atoms of a non-metal or metalloid to those atoms.", "Electrons between the atoms, as in an electride, count as an atom's unless the density has a maximum there.", "The values leave out spin–orbit coupling.", "The remaining notes are on the crystal's structure and ground state.", "The ground state's moments on uranium are the spins alone, without the orbital moments that spin–orbit coupling brings. The real moments on uranium, and their order, may be quite different, or they may vanish.", "r²SCAN+U can choose the wrong magnetic order, or give one to a crystal that really has none."], "caution": "The crystal's structure or ground state is in some doubt; see the notes after the results.", "values": {"mean_charges_e": {"Ba": 1.57, "U": 2.76, "O": -1.26}, "charges_of_unlike_sites_e": {"U1": 2.69, "U2": 2.82, "O1": -1.29, "O2": -1.23, "O3": -1.27}, "mean_basin_volumes_Å3": {"Ba": 22.8, "U": 15.5, "O": 12.6}}, "structure": {"cell": {"a": 3.839, "c": 28.591}, "sites": [["Ba", "2a", 0, 0, 0], ["U", "4e", 0, 0, 0.2015], ["U", "4e", 0, 0, 0.3966], ["O", "4d", 0, 0.5, 0.25], ["O", "8g", 0, 0.5, 0.0652], ["O", "8g", 0, 0.5, 0.1555]], "relaxed_in": "r²SCAN+U (U = 1 eV on uranium)", "starting_structure": "a calculated one from the Alexandria database"}, "ground_state": {"method": "r²SCAN+U", "program": "our DFT code", "energy_above_hull_meV_per_atom": 91, "magnetic_order": "ferromagnetic", "kind_of_order_is_decided_in_this_method": false}, "notes_on_the_results": {"notes": ["The remaining notes are on the crystal's structure and ground state.", "The magnetic order is undecided, since a further order might lie lower by a rougher run, and the search that included it couldn't be completed.", "The crystal comes out as a metal with its U, which suits insulators: a U favours moments, and an order of charges or orbitals that would open a gap can be missed."]}, "run_times": {"this_property": ["Our DFT code, r²SCAN+U single point with Bader charges (15 atoms, 768 k-points, spin-polarised): 8.0 min on 16 vCPUs (Intel Xeon)."]}}